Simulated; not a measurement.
{"material": "amorphous Sc₃₆Al₃₅Hf₂₉ oxide", "nominal_atomic_percent": {"Al": 13.23, "Hf": 10.96, "O": 62.19, "Sc": 13.61}, "how_its_cells_were_made": "The learned potential PET-MAD-S 1.6 cooled 6 melts of about 100 atoms (starting temperature 3700 to 4400 K) at 82 to 96 K/ps, with its pressure corrected to DFT's, to 45% of their starting temperature, and then to 300 K in a few ps. VASP, in r²SCAN+rVV10 without spin, then relaxed each glass's atoms and volume at 0 K. Springs kept the hot anions from pairing. So fast a quench leaves more disorder than a real glass has, and the composition may really crystallise or unmix.", "cell": "Number 3 of 6. One cell's values scatter about the glass's.", "atoms_in_the_cell": {"Al": 13, "Hf": 11, "O": 61, "Sc": 13}, "structure": {"method": "A learned potential's quench, last relaxed in r²SCAN+rVV10 by our DFT code.", "cubic_cell_side_angstrom": 10.352, "positions_angstrom": {"Al": [[7.51, 0.51, 4.79], [3.76, 9.78, 8.07], [7.99, 2.96, 7.44], [9.8, 0.53, 6.41], [7.34, 5.68, 6.99], [0.86, 3.87, 2.94], [3.1, 7.18, 0.85], [6.42, 3.79, 9.54], [9.9, 4.51, 8.39], [2.23, 9.97, 3.13], [4.25, 5.42, 6.45], [1.72, 1.93, 5.13], [4.55, 1.17, 4.2]], "Hf": [[8.65, 3.75, 4.8], [8.94, 8.09, 5.64], [4.94, 2.21, 6.89], [8.29, 8.64, 1.97], [5.84, 8.35, 6.65], [3.45, 5.02, 2.9], [3.18, 4.73, 9.23], [6.47, 0.61, 10.02], [0.59, 6.94, 3.19], [5.21, 8.84, 2.31], [0.38, 6.47, 0.0]], "O": [[7.72, 1.58, 0.99], [7.36, 9.03, 0.22], [8.51, 1.75, 6.24], [9.99, 2.9, 2.06], [5.54, 9.69, 8.33], [9.9, 4.62, 10.21], [2.29, 6.61, 9.55], [5.38, 4.84, 2.43], [2.54, 3.28, 2.65], [6.99, 3.88, 6.09], [2.33, 9.24, 8.88], [5.38, 7.85, 4.69], [1.44, 4.1, 7.97], [0.04, 6.25, 8.29], [4.07, 3.93, 7.34], [2.83, 2.97, 9.98], [5.49, 2.51, 0.22], [9.82, 10.01, 1.63], [9.28, 6.84, 1.43], [9.91, 5.11, 3.68], [3.46, 2.03, 5.31], [7.58, 4.45, 3.26], [3.73, 7.26, 2.72], [7.23, 4.43, 0.66], [1.49, 7.83, 1.34], [9.23, 7.92, 3.67], [7.76, 7.48, 7.53], [10.25, 8.34, 9.62], [2.03, 5.84, 4.24], [9.47, 4.51, 6.56], [2.75, 6.31, 6.74], [3.95, 9.95, 3.67], [1.03, 1.28, 6.61], [4.92, 2.11, 2.83], [5.07, 0.07, 1.02], [5.62, 6.32, 7.01], [0.36, 7.13, 5.84], [9.49, 2.75, 8.47], [0.72, 3.32, 4.74], [8.32, 0.5, 9.04], [1.11, 5.37, 1.83], [4.48, 5.29, 4.74], [4.69, 7.84, 0.51], [6.48, 2.34, 8.3], [7.99, 1.98, 3.76], [5.85, 1.13, 5.37], [7.79, 6.32, 5.33], [5.19, 5.04, 9.38], [9.33, 10.28, 4.77], [3.63, 1.2, 7.96], [9.9, 9.28, 7.17], [7.02, 9.78, 3.14], [7.72, 4.59, 8.4], [6.64, 7.25, 2.26], [7.33, 9.43, 5.92], [2.48, 0.16, 1.49], [1.3, 0.92, 3.78], [0.77, 1.11, 9.82], [3.57, 5.44, 0.87], [1.7, 8.53, 3.94], [3.8, 8.85, 6.56]], "Sc": [[3.3, 7.63, 4.83], [9.38, 1.87, 10.25], [8.94, 4.82, 1.7], [1.22, 7.81, 7.77], [5.66, 5.99, 0.8], [1.16, 9.68, 0.21], [1.01, 5.22, 6.02], [9.72, 1.06, 3.02], [6.29, 6.04, 3.94], [8.53, 8.9, 8.82], [6.6, 2.93, 2.15], [3.73, 1.83, 1.17], [1.68, 2.1, 8.42]]}}, "density": {"method": "The volume that VASP's r²SCAN+rVV10 gave after the learned potential's quench.", "known_error": "It was 4% from the measured density (root mean square) in 45 oxide glasses and dense films.", "g_per_cm3": 5.8}, "thermal_conductivity": {"method": "Calculated by the harmonic theory of Allen and Feldman, in r²SCAN+rVV10 without spin, by our plane-wave PAW DFT code. That relaxed the cell's atoms again at its volume, to 0.003 eV/Å, and found its force constants by perturbation theory, at 500 eV and Γ. They were interpolated to 4×4×4 wavevectors, with the long-ranged forces of the Born charges. A mode's diffusivity sums its couplings to the others by the heat flux, and we gave that sum's delta function a Gaussian's standard deviation of 1.3 meV, which is four spacings of the lower half of the modes. The modes have Bose–Einstein statistics, and the structure is frozen at every temperature. Anharmonicity, the long free paths of sound waves, any electrons' heat and a film's interfaces are left out.", "known_error": "It usually reads low, and it failed its check on films. For about 55 bulk oxide glasses at room temperature, it gave a median 0.8 of the measured value, and 0.65 to 1.1 for eight in ten. About a quarter of those were measured as diffusivities, which we multiplied by our own heat capacities. For 19 oxide and nitride films the median was 0.8 too, but that range was 0.5 to 1.6, and it predicted the changes between one laboratory's films no better than assuming none. In–Zn and In–Ga–Zn oxides read 0.45 to 0.75, and no oxide of Hf or Zr could be checked. Other temperatures are nearly unchecked, and the cold values can be much lower still, as Si₃N₄'s was at 100 K.", "at_300_k_w_per_m_k": 1.03, "along_x_y_and_z_at_300_k_w_per_m_k": [1.05, 0.981, 1.05], "by_temperature_w_per_m_k": {"100 K": 0.428, "150 K": 0.647, "200 K": 0.815, "250 K": 0.937, "300 K": 1.03, "400 K": 1.14, "500 K": 1.2, "600 K": 1.24}}, "dielectric_response": {"method": "Perturbation theory in r²SCAN+rVV10 by our DFT code, on a shifted 2×2×2 mesh, with the ions' part from the harmonic modes at Γ. One soft mode can dominate that part in a cell.", "known_error": "These weren't themselves checked against measurements. In 356 oxide cells both constants were a median 2% above those of a method in VASP, whose static constant erred by about 25% against measured oxides. That one was 1.6 to 1.8 times too high for five of nine films with much La or Zr, and only 0.4 to 0.6 of the four highest measured constants, those of Nb₂O₅, SrTa₂O₆, LaLuO₃ and a bismuth borate.", "electronic_dielectric_constant": 3.95, "static_dielectric_constant": 19.2, "mean_born_charges_e": {"Al": 2.93, "Hf": 4.74, "O": -2.27, "Sc": 3.72}}, "run_times": ["r²SCAN+rVV10 relaxation, perturbation theory with a field and Allen–Feldman sums in our DFT code (98 atoms): 476 s on 16 vCPUs (AMD EPYC)."]}